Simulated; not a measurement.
{"fragment": "CH3C(CH)NH2", "formula": "C3H6N", "face": "Rh(111)", "about": "Part of a network of reactions for the thermal atomic layer deposition of Rh on itself. The slab was cut from the crystal at rev-vdW-DF2's lattice (a = 3.811 Å), and is 6.6 Å thick, with its lowest 50% of atoms held. In rev-vdW-DF2's tests of this slab with Cl, CO and an adatom, a finer k-mesh than the energies' moved an energy of adsorption by up to 0.01 eV (0.6%), a wider cell (where the site was the same) by 0.04 eV (2.1%), and more held layers by 0.06 eV (3.0%), where the percentages are of those energies' mean size. The clean slab has no moment in rev-vdW-DF2, but r²SCAN+rVV10 has a magnetic state that is 3 meV an atom lower, which isn't used.", "method": "Plane-wave PAW DFT. rev-vdW-DF2 made the structures and vibrations, from starts that learned potentials proposed, and r²SCAN+rVV10, optB88-vdW and RPBE are single points on those structures. optB88-vdW is close kin to rev-vdW-DF2, so their agreement shows little, and RPBE has no dispersion, so it binds large fragments too weakly. A star marks what is adsorbed. Each fragment is alone in its cell on a clean face, where a film that grows is crowded and rough. Energies are electronic, with no zero-point energy unless they say so. The slab is Rh64, with its lowest 32 atoms held, in a cell of 1.01 nm² by 25 Å, with a dipole correction. Its k-mesh is 2×2 shifted for structures and 3×3 shifted for energies, which are extrapolated from a Gaussian smearing of 0.2 eV. Each energy had a search for lower electronic states. rev-vdW-DF2's also tested for a magnet, and the other methods have spin only where it found one. Free molecules and solids were relaxed in rev-vdW-DF2 too, in cells and meshes of their own, and each method has one cutoff for them and the slab. Atoms count as bonded within 1.22 times the sum of their covalent radii plus 0.1 Å, and hollows of different stacking aren't told apart. Wavenumbers are with the slab held still, so by the reduced mass the stretch of a bond to one of its atoms is too low, by up to about half where that atom is much the lighter.", "search": "The learned potential PET-MAD relaxed 112 starts, which were made by docking it at random sites. It then tried 64 changes to the lowest. Another learned potential relaxed 144 more starts. DFT relaxed 4 of the proposed structures.", "known_errors": ["Against 9 binding energies of H, O and small molecules on Ru, Rh and Ir, derived from measurements, the mean absolute error was 0.33 eV (29% of the mean size) in rev-vdW-DF2, 0.49 (43%) in r²SCAN+rVV10, 0.33 (29%) in optB88-vdW and 0.29 (25%) in RPBE. In rev-vdW-DF2, all of them were too strong. RPBE's error is mostly that of NH₃ and two alkanes, which it binds too weakly or not at all. In rev-vdW-DF2, 7 differences between them of over 0.2 eV (0.61 on average) were 25% off, and 100% had the right sign. So rev-vdW-DF2 missed our pass mark (0.2 eV and 25%, with differences under 50% off and 85% right in sign). Trends between faces are barely tested. No measured case had a halogen, a precursor or a large ligand, or was on Mo or a compound.", "A random 75 early fragments were searched again, about three times as hard and from another seed. In rev-vdW-DF2 that found a state over 0.1 eV lower (3% of a mean formation energy) in 6 of them, by at most 0.8 eV. The larger ones among them had had about 50 to 65 starts on PET-MAD, where later ones have 112."], "formation_energy_eV": {"reaction": "3 CH4(g) + NH3(g) → CH3C(CH)NH2* + 4.5 H2(g)", "rev-vdW-DF2": 1.63, "r²SCAN+rVV10": 1.75, "optB88-vdW": 1.71, "RPBE": 3.32, "range": "1.69 eV, 80% of their mean size (0.12 eV without RPBE)", "signs": "agree"}, "in_rev-vdW-DF2": {"bonded": "C to 3 Rh; C to 1 Rh; N to 1 Rh", "bonds_to_the_slab_Å": {"C1–Rh(s)": [2.01, 2.15, 2.4], "C3–Rh(s)": [2.13], "N8–Rh(s)": [2.12]}, "own_bonds_Å": {"C1–C3": 1.44, "C3–C4": 1.51, "C3–N8": 1.47}, "bader_charge_e": -0.12, "bader_charges_e": {"C1": -0.28, "C3": 0.23, "C4": 0.03, "N8": -0.96}, "work_function_eV": {"clean": 5.43, "with_it": 4.28}, "d_band_centre_of_the_bonded_atoms_when_clean_eV": -1.77, "largest_move_of_a_slab_atom_Å": 0.14, "wavenumbers_cm-1": "118 129 160 221 262 325 353 446 503 565 609 709 789 942 960 997 1033 1107 1182 1318 1352 1421 1428 1541 2781 2906 2976 3028 3298 3398", "poses_and_their_eV_above_it_on_the_structures_mesh": [["C to 3 Rh; C to 1 Rh; N to 1 Rh", 0.0], ["C to 3 Rh; C to 1 Rh; N to 1 Rh", 0.04], ["C to 3 Rh; H to 1 Rh; C to 1 Rh; N to 1 Rh", 0.51]], "structure_Å": "C1 0.00 0.00 1.56; H2 -0.86 0.47 2.10; C3 1.30 0.25 2.12; C4 1.53 1.23 3.24; H5 0.86 2.09 3.15; H6 2.57 1.61 3.22; H7 1.37 0.74 4.22; N8 2.22 -0.89 2.11; H9 3.10 -0.68 2.59; H10 1.78 -1.74 2.51; Rh(s) 1.25 1.02 0.13; Rh(s) -0.19 -1.34 0.08; Rh(s) -1.52 1.04 0.02; Rh(s) 2.58 -1.33 0.07"}, "run_times": ["a search for a fragment's poses with the learned potential PET-MAD (74 atoms): 393 s on 16 vCPUs (AMD EPYC).", "relaxations with a learned potential, and not DFT (74 atoms): 7 s on one shared H100.", "rev-vdW-DF2 relaxation of a slab, 5 runs (64 to 74 atoms): 27 to 192 s each on 16 vCPUs (AMD EPYC).", "rev-vdW-DF2 single point on a slab, with a search for lower electronic states, 3 runs (64 to 74 atoms): 18 to 398 s each on 16 vCPUs (AMD EPYC).", "r²SCAN+rVV10 single point on a slab, with a search for lower electronic states, 2 runs (64 to 74 atoms): 101 to 185 s each on 16 vCPUs (AMD EPYC).", "optB88-vdW single point on a slab, with a search for lower electronic states, 2 runs (64 to 74 atoms): 40 to 64 s each on 16 vCPUs (AMD EPYC).", "RPBE single point on a slab, with a search for lower electronic states, 2 runs (64 to 74 atoms): 29 to 70 s each on 16 vCPUs (AMD EPYC).", "rev-vdW-DF2 force constants of an adsorbate by finite differences in the DFT code, 2 runs (74 atoms): 443 to 669 s each on 16 vCPUs (AMD EPYC)."]}